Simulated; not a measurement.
{"formula": "C11H9AuCl3N", "space_group": "P-1", "property": "spin–orbit splittings at the band edges", "method": {"name": "r²SCAN with spin–orbit coupling", "program": "dft", "known_error": "In our tests on 11 semiconductors with no atom heavier than tellurium, r²SCAN's split-off energies were typically 5% under the measured ones (in Carrier and Wei, arXiv:cond-mat/0403409), while its gaps are usually too narrow, and its spin splittings have had only one test against measurement (Sakano et al., arXiv:1205.3005)."}, "notes": ["The bands, and so the gap, were made self-consistent with spin–orbit coupling, with no atom moved.", "The crystal has an inversion, which with time reversal keeps every level twofold, so no band's spins are split.", "Coordinates of k are in the reciprocal axes of the conventional cell."], "caution": "The crystal's structure or ground state is in some doubt; see the notes after the results.", "structure": {"cell": {"a": 7.923, "b": 9.186, "c": 9.906, "alpha": 65.62, "beta": 82.87, "gamma": 68.61}, "sites": [["N", "2i", 0.0448, 0.3247, 0.2856], ["H", "2i", -0.0006, 0.7123, 0.2578], ["H", "2i", 0.1892, 0.5223, 0.9665], ["H", "2i", 0.2736, 0.1075, 0.3489], ["H", "2i", 0.3209, 0.5578, 0.3494], ["H", "2i", 0.2968, 0.2816, 0.6588], ["H", "2i", 0.2979, 0.8662, 0.015], ["H", "2i", 0.399, 0.9009, 0.2227], ["H", "2i", 0.464, 0.2498, 0.3888], ["H", "2i", 0.4967, 0.3471, 0.0772], ["Au", "2i", 0.101, 0.8228, 0.7051], ["C", "2i", 0.0363, 0.5075, 0.7424], ["C", "2i", 0.0638, 0.5777, 0.2815], ["C", "2i", 0.22, 0.2413, 0.3292], ["C", "2i", 0.2232, 0.4155, 0.8029], ["C", "2i", 0.2435, 0.4919, 0.3303], ["C", "2i", 0.2812, 0.4346, 0.9206], ["C", "2i", 0.3238, 0.3217, 0.3521], ["C", "2i", 0.3406, 0.2952, 0.7509], ["C", "2i", 0.4312, 0.7868, 0.0667], ["C", "2i", 0.4535, 0.334, 0.9845], ["C", "2i", 0.4884, 0.8059, 0.1836], ["Cl", "2i", 0.0403, 0.1385, 0.0898], ["Cl", "2i", 0.232, 0.7878, 0.4941], ["Cl", "2i", 0.2617, 0.9903, 0.6904]], "relaxed_in": "r²SCAN+rVV10", "starting_structure": "a measured one from the Crystallography Open Database"}, "values": {"r²SCAN_gap_without_the_coupling_eV": 1.87, "r²SCAN_gap_with_the_coupling_eV": 1.91, "valence_top_at": "near k = (0.08, 0.38, 0.58)", "conduction_bottom_at": "zone-boundary point k = (0, 0.5, 0.5)", "valence_spin_splitting_meV": 0, "valence_spin_splitting_coefficient_α_eV_Å": 0, "conduction_spin_splitting_meV": 0, "conduction_spin_splitting_coefficient_α_eV_Å": 0}, "ground_state": {"method": "r²SCAN+rVV10", "program": "dft", "energy_above_hull_meV_per_atom": 211, "magnetic_order": "none"}, "notes_on_the_results": {"notes": ["Without the coupling, neither edge is a threefold level that lies clear of the other bands, so no split-off energy is given.", "The remaining notes are on the crystal's structure and ground state.", "Its volume ends 6% smaller than in the measured structure from which it began. The calculation leaves out thermal and zero-point expansion.", "In our tests on crystals of molecules, so narrow a gap in r²SCAN+rVV10 was typically 25 to 40% narrower than HSE06's."]}, "run_times": {"this_property": ["r²SCAN single point, 2 runs (50 atoms): 8 s (18 k-points) and 38 s (72 k-points) on 16 vCPUs (Intel Xeon).", "r²SCAN single point with band energies, 2 runs (50 atoms, 18 k-points): 18 s (bands at 38 k-points) and 33 s (bands at 94 k-points) on 16 vCPUs (Intel Xeon).", "r²SCAN+SOC single point with band energies (50 atoms, 18 k-points, with a search for the band edges over many further k-points): 41 s on 16 vCPUs (Intel Xeon).", "Together these used 37 vCPU-minutes."]}}